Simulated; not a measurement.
{"title": "A matched pair for the selective deposition of Al: AlHMe₂, with BuSH as the inhibitor, on TiN(100) and on SiO₂", "precursor": "AlHMe₂ [hydridodimethylaluminium]", "inhibitor": "BuSH [butanethiol]", "co-reactant": "H₂ [hydrogen]", "series": ["Selective deposition: each precursor, after BuSH [butanethiol], on two surfaces. The first is bare TiN(100), and the second is amorphous SiO₂ with 4.1 OH per nm²"], "method": "Plane-wave PAW DFT, on periodic slabs. Learned potentials quenched any glass and proposed the poses and paths, and r²SCAN+rVV10 refined the lowest, so it gives the structures, bond lengths and charges. The other functionals' energies are single points on those structures, with hybrids only where the slab has a gap. A lower pose or path may exist, and only a few sorts of first reaction were searched. On a layer those were up to three sorts at what is left of the surface, and one attack on the inhibitor.", "known_errors": "Such calculations failed our test of whether they predict a measured selectivity. A kinetic rule, which we fixed beforehand, turned their energies into a call of growth on one surface, on the other, or with no selectivity. It was right for 22 of 50 published cases (44%), where always saying “no selectivity” is right for 25. Of the 25 selective cases it got 6 and had 3 backwards, and it called 9 of the other 25 selective. Where all the functionals agreed it was right for 19 of 38. On 24 further cases it got 11, as does that same guess. This tests the slabs, the energies and that rule together, and says nothing of any one energy's accuracy. The simpler comparisons of rates that are given here weren't tested themselves, and neither they nor the methods' agreement should be read as a forecast of whether or where a film grows. Each surface is one small, ideal patch, which is taken to stay as it is. A rate is that of the most reactive site that was found, however scarce, so a face with few such sites can seem as reactive as one with many. Steps, grain boundaries, dirt, later reactions, the precursor's decomposition in the gas and the growth of nuclei are left out, so a ratio of first steps' rates isn't a film's selectivity. This method's transition states missed our check against measurements: r²SCAN+rVV10 put 18 of 19, mostly of small molecules on silicon and metals, lower against the gas than experiments do, and was off by 0.38 eV on average (76% of their mean size, or 3.7 decades in a rate at 250 °C), and rev-vdW-DF2 by 0.30 eV (59%). A second check judged r²SCAN+rVV10's mean errors by pass marks that we fixed beforehand. Its measurements are mostly of small molecules, and its desorptions mostly of weakly bound ones, near 200 K. The 55 free-energy barriers to desorption from metals were 22% off, mostly too high, which passes, but is no better than guessing one value for all (rev-vdW-DF2 was 30% off, mostly too low, and misses). Without Au and Ag r²SCAN+rVV10's error is 32%, which would miss. The 31 on bare oxides and graphite were 18% off, which passes (rev-vdW-DF2 was 29% off, and misses). The 20 prefactors of desorption were 1.5 decades off, mostly too high, which only just passes, but is no better than guessing one value for all. The 16 free-energy barriers to a first reaction on metals were 26% off, mostly too low, which misses (rev-vdW-DF2 was 26% off, mostly too low, and misses). The 14 free-energy barriers to a layer's decomposition on metals were 51% off, mostly too high, which misses, and is no better than guessing one value for all (rev-vdW-DF2 was 50% off, and misses). The worst was four times too high, in a perfect layer that left its fragments no free site, and 3 more layers gave no value. The 10 chances that a precursor reacts at a collision were 4.2 decades off, too high in 8, which misses, and is no better than guessing one value for all (rev-vdW-DF2 was 4.0 decades off, too high in 8, and misses). About half of those references are our estimates from the dose that saturates a face, whereas the calculation is for its best site. The 12 chances that H₂ or CH₄ reacts at a collision with a metal were 1.6 decades off, too high in 12, which passes (rev-vdW-DF2 was 1.0 decades off, too high in 10, and passes). The 43 full layers' densities were 27% off, which misses. On metals the outcome was right for 42 of 43 molecules that react on heating, and 18 of 27 that leave whole, which misses. Another 5 of its slowest cases hadn't ended. No rate was checked for a precursor of Mo, Ru or Hf, on a native oxide, or for any precursor on a layer. The SiO₂ slab isn't in its lowest form. The values here count from the slab as it was prepared, unless they say otherwise.", "definitions": "Energies are electronic ones, in eV, with no zero-point term. A binding energy, a top and a reaction energy count from the surface and the molecule apart, and are negative where they lie lower. A reaction's top is its highest saddle, or what stands in for one, and its products may lie higher still. Its barrier is that top above the whole molecule's bound state, as it's given. No barrier was searched between that state and the gas or a path's start, so the desorption barrier is taken as the binding's size. A reaction's values are those of the site where its path was followed, and its product may lie lower at another. A table of the fastest reaction's rates takes each method's own fastest at each temperature. But on a layer each reaction's way in from the gas was followed too, and gives the top where it's the harder step. A layer's loss counts from the intact layer, with any co-reactant apart. It's that of one of the better-held molecules, so a weaker one may go sooner, and the last ones later. A method that has no value for it is given r²SCAN+rVV10's in the fates. Those and the uptakes are a freshly dosed layer's, before any co-reactant. A star marks what is bound to the surface, and ·H a molecule or ligand that has taken up a hydrogen.", "rates": {"about": "Rates are by transition-state theory, from each named method's energies on r²SCAN+rVV10's structures, with a value for each temperature. The spread is the range of the methods' logarithms. rev-vdW-DF2 and optB88-vdW are close kin, so their agreement shows little. Gases are ideal, with their translation, rigid rotation, symmetry number and spin. Calculated vibrations are r²SCAN+rVV10's harmonic ones, of the whole molecule and of the surface's light atoms that it engages. A small imaginary one counts as real, and any under 50 cm⁻¹ is raised to that. Estimated vibrations come from a rule of ours, which turns a gas's rigid motions into soft vibrations and is fitted to calculated ones, so their prefactors are only typical ones. On 919 calculated states, most of them outside that fit, it misses the free energy's thermal part by 12% on average (about 13-fold in a rate at 280 °C), and by far more with bulky ligands, so it's shifted to match a like calculated state where there is one. Every site is taken to cover 0.2 nm², to match the calculated one, to ignore its neighbours and to trap each molecule that strikes it while it's empty. Desorption follows from that by detailed balance. “At once” marks a constant over kT/h, about 10¹³ s⁻¹, where this theory fails and no spread is given. A reaction's rate is how fast an unreacted site is converted for good, if that were its only reaction. A product can fall back until its by-product leaves, or until a further step uses it up, which is assumed to take a second. Only the time that a site spends unreacted is counted, so a rate can exceed that step's. A layer's group that leaves as a molecule counts as lost only once it's in the gas. An H atom that splits off an arriving molecule on a metal is assumed not to return. The rate includes the wait for a molecule, so it can't exceed the collisions, and methods that all reach that limit may still differ on the barrier. Tunnelling, other conformers and a weakly bound molecule's free gliding are left out, so the spread isn't the whole error. These are single steps on an ideal face, and not rates of growth.", "celsius": [150, 250, 350], "pressures_Pa": {"precursor": 10, "inhibitor": 100, "co-reactant": 100}}, "surfaces": {"TiN(100)": {"is": "bare TiN(100)", "work_function_eV": {"r²SCAN+rVV10": 2.79}}, "SiO₂": {"is": "amorphous SiO₂ with 4.1 OH per nm²", "note": "This is one patch of 1.5 nm² of one glass, whose sites differ from each other and from other patches'. It has strained small rings, and hollows about 5 Å deep.", "slab's_band_edges_from_the_vacuum_eV": {"r²SCAN+rVV10": {"highest_filled": -8.15, "lowest_empty": -1.93}, "HSE06-D3(BJ)": {"highest_filled": -9.09, "lowest_empty": -1.75}}}}, "precursor_on_the_clean_surfaces": {"TiN(100)": {"whole_molecule": {"held_by": "1 bond between its Al and the face's N and 1 bond between its H and the face's Ti", "shortest_distances_Å": {"its Al to the face's N": 1.91, "its H to the face's Ti": 1.95}, "its_most_stretched_bond": "Al–H, by 6%", "bader_charge_of_the_bound_molecule_e": 0.07, "binding_energy_eV": {"r²SCAN+rVV10": -2.58, "rev-vdW-DF2": -2.23, "optB88-vdW": -2.31, "spread": "0.35 eV (14%)"}, "vibrations": "calculated", "desorption": {"log10_prefactor_per_second_at_250_C": 19.1, "log10_rate_constant_per_second": {"r²SCAN+rVV10": [-10.3, -4.6, -0.8], "rev-vdW-DF2": [-6.0, 2.0], "optB88-vdW": [-7.0, -2.0, 1.3]}}}, "fastest_reaction_by_r²SCAN+rVV10_at_250_C": {"equation": "AlHMe₂ → C₂H₆Al* + H*, by C–H scission, on the face's metal atoms", "doubts": ["Some of these results are doubtful; see the notes after them."], "sort": "scission of one of its C–H bonds on the face's metal atoms", "lengths_at_its_top_Å": {"C–H, parting": 1.79}, "bader_charge_of_the_gas's_atoms_at_its_end_e": -0.86, "reaction_energy_eV": {"r²SCAN+rVV10": -1.52, "rev-vdW-DF2": -0.99, "optB88-vdW": -1.16, "spread": "0.53 eV (35%)"}, "vibrations": "calculated", "log10_prefactor_per_second_at_250_C": 12.5, "notes_on_the_results": {"doubts": ["By r²SCAN+rVV10 at 250 °C its H could return within a second, so its rate holds only if that H is carried off."]}}, "other_reactions": [{"equation": "AlHMe₂ → C₂H₆Al* + H*, by C–H scission, with the H going to the face's N", "r²SCAN+rVV10": {"reaction_energy_eV": -1.17}, "notes_on_the_results": {"doubts": ["At 250 °C its product mostly falls back."]}}, {"equation": "AlHMe₂ → AlMe₂* + H*", "r²SCAN+rVV10": {"reaction_energy_eV": -1.1}, "notes_on_the_results": {"doubts": ["At 250 °C its product mostly falls back."]}}]}, "SiO₂": {"cell": "1.45 nm², 101 atoms before the gas, 1×1 k-points and 540 eV", "doubts": ["Some of these results are doubtful; see the notes after them."], "whole_molecule": {"held_by": "1 bond between its Al and the face's O and 2 dihydrogen bonds between its H and the face's H", "shortest_distances_Å": {"its Al to the face's O": 1.94, "its H to the face's H": 1.74}, "its_most_stretched_bond": "Al–H, by 4%", "bader_charge_of_the_bound_molecule_e": 0.09, "binding_energy_eV": {"r²SCAN+rVV10": -1.38, "optB88-vdW": -1.3, "HSE06-D3(BJ)": -1.37, "ωB97M-V": -1.26}, "vibrations": "calculated", "desorption": {"log10_prefactor_per_second_at_250_C": 18.2, "log10_rate_constant_per_second": {"r²SCAN+rVV10": [2.8, 5.7, 7.7], "rev-vdW-DF2": [4.9, 7.5, 9.2], "optB88-vdW": [3.8, 6.5, 8.4], "HSE06-D3(BJ)": [3.0, 5.9, 7.9], "ωB97M-V": [4.2, 6.9, 8.7], "spread": [2.1, 1.8, 1.5]}}}, "fastest_reaction_by_r²SCAN+rVV10_at_250_C": {"equation": "O–H* + AlHMe₂ → O–AlHMe* + CH₄", "sort": "exchange of its Me with the face's O–H", "lengths_at_its_top_Å": {"O–H, parting": 1.11, "Al–C, parting": 2.05, "H–C, forming": 1.56, "Al–O, forming": 1.82}, "reaction_energy_with_the_by_product_in_the_gas_eV": {"r²SCAN+rVV10": -2.87, "rev-vdW-DF2": -2.67, "optB88-vdW": -2.78, "HSE06-D3(BJ)": -2.78, "ωB97M-V": -2.77, "spread": "0.20 eV (7%)"}, "desorption_barrier_of_the_by_product_eV": "The products lie under 0.1 eV higher apart than where the path ended, which may be a strained state.", "vibrations": "calculated", "log10_prefactor_per_second_at_250_C": 12.4}, "other_reactions": [{"equation": "AlHMe₂ → AlC₂H₆* + H*", "r²SCAN+rVV10": {"reaction_energy_eV": -2.22}}, {"equation": "O–H* + AlHMe₂ → O–AlMe₂* + H₂", "notes_on_the_results": {"doubts": ["No path was found."]}}], "notes_on_the_results": {"doubts": ["No result was reached for exchange of its H with the face's O–H, which might be fast."]}}}, "inhibitor_on_the_clean_surfaces": {"TiN(100)": {"whole_molecule": {"held_by": "1 bond between its S and the face's Ti", "shortest_distances_Å": {"its S to the face's Ti": 2.68}, "bader_charge_of_the_bound_molecule_e": -0.04, "binding_energy_eV": {"r²SCAN+rVV10": -1.06, "rev-vdW-DF2": -0.93, "optB88-vdW": -1.07, "spread": "0.14 eV (13%)"}, "vibrations": "calculated", "desorption": {"log10_prefactor_per_second_at_250_C": 17.6, "log10_rate_constant_per_second": {"r²SCAN+rVV10": [6.0, 8.3, 9.8], "rev-vdW-DF2": [7.6, 9.6, 10.8], "optB88-vdW": [5.9, 8.2, 9.7], "spread": [1.7, 1.4, 1.1]}}}, "fastest_reaction_by_r²SCAN+rVV10_at_250_C": {"equation": "BuSH → SBu* + H*, by S–H scission, with the H going to the face's N", "doubts": ["Some of these results are doubtful; see the notes after them."], "sort": "scission of its S–H bond at the face's N", "lengths_at_its_top_Å": {"S–H, parting": 1.55, "H–N, forming": 1.45}, "bader_charge_of_the_gas's_atoms_at_its_end_e": -0.27, "vibrations": "calculated and estimated", "log10_prefactor_per_second_at_250_C": 13.4, "notes_on_the_results": {"doubts": ["By r²SCAN+rVV10 at 250 °C its H could return within a second, so its rate holds only if that H is carried off."]}}, "other_reactions": [{"equation": "BuSH → SBu* + H*, by S–H scission, on the face's metal atoms"}, {"equation": "BuSH → SH* + C₄H₉*"}]}, "SiO₂": {"cell": "1.45 nm², 101 atoms before the gas, 1×1 k-points and 540 eV", "whole_molecule": {"held_by": "2 hydrogen bonds between its S and the face's H", "shortest_distances_Å": {"its S to the face's H": 2.17}, "bader_charge_of_the_bound_molecule_e": 0.09, "binding_energy_eV": {"r²SCAN+rVV10": -0.94, "rev-vdW-DF2": -0.9, "optB88-vdW": -1.14, "HSE06-D3(BJ)": -1.03, "ωB97M-V": -0.94, "spread": "0.24 eV (26%)"}, "vibrations": "calculated", "desorption": {"log10_prefactor_per_second_at_250_C": 17.4, "log10_rate_constant_per_second": {"r²SCAN+rVV10": [7.6, 9.5, 10.8], "rev-vdW-DF2": [8.1, 9.9, 11.1], "optB88-vdW": [5.2, 7.5, 9.1], "HSE06-D3(BJ)": [6.5, 8.6, 10.0], "ωB97M-V": [7.6, 9.5, 10.8], "spread": [2.9, 2.4, 2.0]}}}, "fastest_reaction_by_r²SCAN+rVV10_at_250_C": {"equation": "OH* + BuSH → SBu* + H₂O", "sort": "condensation of its S–H with the face's O–H group", "lengths_at_its_top_Å": {"S–H, parting": 1.68, "Si–O, parting": 1.74, "H–O, forming": 1.16, "Si–S, forming": 2.47}, "desorption_barrier_of_the_by_product_eV": {"r²SCAN+rVV10": 0.2, "rev-vdW-DF2": 0.06, "optB88-vdW": 0.13, "HSE06-D3(BJ)": 0.06, "ωB97M-V": 0.17, "spread": "0.14 eV (70%)"}, "vibrations": "calculated", "log10_prefactor_per_second_at_250_C": 11.9}, "other_reactions": [{"equation": "BuSH → SBu* + H*, by S–H scission, opening one of the face's Si–O bonds", "notes_on_the_results": {"doubts": ["At 250 °C its product mostly falls back.", "A path with a saddle 0.12 eV lower was passed over, for its poorer product or its other stages."]}}]}}, "inhibitor_layers": {"TiN(100)": {"form": "a layer of C₄H₉S from BuSH, held by S–Ti bonds (BuSH → C₄H₉S* + ½ H₂)", "doubts": ["Some of these results are doubtful; see the notes after them."], "molecules_in_the_cell": 10, "molecules_per_nm2": 5.6, "height_Å": 7.6, "bonds_to_the_face": {"S–Ti": {"for_each_molecule": 1.8, "mean_Å": 2.59}}, "share_of_the_face_hidden_from_above": 1.0, "widest_opening_from_above_Å": 0.1, "widest_opening_with_one_missing_Å": 0.3, "energy_of_adding_the_first_eV": {"r²SCAN+rVV10": -1.57, "rev-vdW-DF2": -1.33, "optB88-vdW": -1.49, "spread": "0.24 eV (15%)"}, "loss_by_heat": {"equation": "C₄H₉S* → C₄H₉* + S*", "doubts": ["Like thiolates on this face pass their alkyl to a neighbour's S, over far lower tops. No such path was calculated here, so the layer may go sooner than this.", "Some of these results are doubtful; see the notes after them."], "reaction_energy_eV": {"r²SCAN+rVV10": 2.25, "rev-vdW-DF2": 2.47, "optB88-vdW": 2.38, "spread": "0.22 eV (10%)"}, "vibrations": "calculated and estimated", "notes_on_the_results": {"doubts": ["By r²SCAN+rVV10 at 250 °C its product mostly falls back, so its rate of crossing is an upper limit on its decomposing by this path.", "A stretch of its way has no located saddle, and a higher one may lie there.", "In C₄H₉S* → C₄H₉* + S* nothing was followed to the gas. Its products lie where the path ended, which may be far above their lowest places. So the molecule may decompose nearly as fast as it crosses that top.", "The layer is crowded, in that its weakest molecule gains up to 0.6 eV less than a lone one in r²SCAN+rVV10. Any one molecule's loss can relieve that, so a fast loss may only thin the layer."]}}, "loss_by_H₂": {"equation": "C₄H₉S* + H₂ → BuSH + H* (one of its paths)", "doubts": ["Some of these results are doubtful; see the notes after them."], "vibrations": "calculated", "notes_on_the_results": {"doubts": ["A stretch of its way has no located saddle, and a higher one may lie there.", "This is of H₂'s binding. No bound state of the whole molecule was found.", "The layer is crowded, in that its weakest molecule gains up to 0.6 eV less than a lone one in r²SCAN+rVV10. Any one molecule's loss can relieve that, so a fast loss may only thin the layer."]}}, "notes_on_the_results": {"doubts": ["The program warned of the cell with 8 molecules (density in vacuum).", "The program warned of the cell with 10 molecules (density in vacuum).", "The program warned of the cell with 11 molecules (density in vacuum)."]}}, "SiO₂": {"form": "a layer of C₄H₉S from BuSH, held by S–Si bonds, in place of some of the face's OH (BuSH + OH* → C₄H₉S* + H₂O)", "molecules_in_the_cell": 5, "molecules_per_nm2": 3.4, "height_Å": 3.5, "bonds_to_the_face": {"S–Si": {"for_each_molecule": 1.0, "mean_Å": 2.11}}, "share_of_the_face_hidden_from_above": 0.94, "widest_opening_from_above_Å": 1.6, "widest_opening_with_one_missing_Å": 2.4, "face's_protons_left_in_the_cell": {"O–H": 1}, "energy_of_adding_the_first_eV": {"r²SCAN+rVV10": 0.24, "rev-vdW-DF2": 0.19, "optB88-vdW": 0.06, "HSE06-D3(BJ)": 0.06, "ωB97M-V": 0.2, "spread": "0.18 eV (75%)"}, "notes_on_the_results": {"doubts": ["By r²SCAN+rVV10 this form wouldn't be taken up in 100 s at 100 Pa and then stay for a second, between 100 and 300 °C, so the layer may not form.", "At 200 °C, with the inhibitor at 100 Pa and what it gives off at 0.1 Pa, this layer's free energy is about 1.7 eV a cell above that of the clean face, by r²SCAN+rVV10 and a lone molecule's thermal terms. So it would fill only with more of the inhibitor, or less of that gas."]}}}, "precursor_on_a_full_layer": {"TiN(100)": {"cell": "1.78 nm², with 300 atoms in the slab and its layer, 2×2 k-points and a cutoff of 510 eV", "not_searched": ["The clean face's reaction AlHMe₂ → AlMe₂* + H* wasn't searched here.", "The clean face's reaction AlHMe₂ → C₂H₆Al* + H*, by C–H scission, with the H going to the face's N wasn't searched here."], "whole_molecule": {"held_by": "no bond or hydrogen bond, going by distances", "shortest_distances_Å": {"its Al to an inhibitor's H": 2.28}, "height_of_its_Al_above_the_undisturbed_layer's_highest_heavy_atom_Å": 2.6, "bader_charge_of_the_bound_molecule_e": 0.01, "binding_energy_eV": {"r²SCAN+rVV10": -0.37, "rev-vdW-DF2": -0.32, "optB88-vdW": -0.44, "spread": "0.12 eV (32%)"}, "vibrations": "estimated", "desorption": {"log10_rate_constant_per_second": {"r²SCAN+rVV10": [12.7, "at once", "at once"], "rev-vdW-DF2": ["at once", "at once", "at once"], "optB88-vdW": [12.0, 12.7, "at once"]}}}, "other_reactions": [{"equation": "AlHMe₂ → C₂H₆Al* + H*, by C–H scission, with the H going to an inhibitor's S", "doubts": ["Some of these results are doubtful; see the notes after them."], "r²SCAN+rVV10": {"reaction_energy_eV": 0.92}, "notes_on_the_results": {"doubts": ["At 250 °C its product mostly falls back.", "Its saddle wasn't followed down to the reactants and the products.", "The search met a form of the layer that lies 0.61 eV below the one that it was given, and its energies count from that.", "The search moved inhibitors by up to 2.5 Å across the face, and the energies include that. No barrier to those moves was calculated, so the layer may block more than this shows.", "Other bonds changed too, or an inhibitor was pushed up, and the energies include that."]}}], "notes_on_the_results": {"doubts": ["The search met a form of the layer that lies 0.61 eV below the one that it was given, and its energies count from that."]}}, "SiO₂": "It wasn't calculated, since this layer isn't shown to stay at any of these temperatures, by any of the methods."}, "precursor_on_a_layer_with_one_molecule_missing": {"SiO₂": "It wasn't calculated, since this layer isn't shown to stay at any of these temperatures, by any of the methods."}, "comparison": {"about": "These are calculated steps on ideal slabs, and no forecast of whether or where a film grows, even where the methods agree. A rule that we built on such steps called 22 of 50 published cases of selective deposition rightly (44%), where always saying “no selectivity” gets 25. What follows comes from the same states as the rates above. The precursor's uptake is how often an empty site gains it for at least a second. Where the bound molecule stays that long, every collision is assumed to count, less any that a calculated saddle before that state turns back. Otherwise it's the collisions times the chance of its likeliest reaction that leaves its central atom there. It has a range where a product can fall back or carry that atom off, or where the whole molecule, if it ignored its neighbours, would fill most sites but leaves within a second, as the further step that uses that state up takes a second or no time. Where r²SCAN+rVV10 has a by-product leave within that second, its calculated exit is the further step, and gives no range. By our own criterion the inhibitor stays where a lone molecule takes the layer's form within 100 s at 100 Pa, and then can't return to the gas within a second. A form that loses an H to a metal, or an acidic one to a bare metallic nitride's N or a metal's adsorbed O (whose hop to the metal is assumed), stays instead unless it's over 0.2 eV uphill in free energy, with that H adsorbed or gone as H₂ at 0.1 Pa, and always where we lack the H's energy. The layer is then taken to be complete, unless heat removes one of its molecules, or takes one over the top of a scission on a metal (other than a β hydrogen's), within a second, which may only thin it, and the precursor then has no rate. Nor has it where a form that wouldn't last crosses such a top, or loses one of two fragments other than H, sooner than it returns to the gas. Otherwise, where no form stays the surface is taken to be clean, though a few molecules may still break there, and where only another form does, whose layer wasn't calculated, the precursor has no rate. A layer is full by our own cut-off on what a further molecule gains, and a missing molecule's site is as it was before the inhibitor came. Further bonds, cross-links and reactions of a molecule's leftover ligands are left out, and only a few sorts of loss were searched. A form that has given off a by-product is assumed not to return, though on a hydroxylated oxide it might, by taking a neighbouring OH's proton.", "the_inhibitor's_fate": {"TiN(100)": {"note": "These leave out a possible way of decomposing, which wasn't searched.", "r²SCAN+rVV10": ["stays", "stays", "stays"], "rev-vdW-DF2": ["stays", "stays", "stays"], "optB88-vdW": ["stays", "stays", "stays"]}, "SiO₂": {"r²SCAN+rVV10": ["reacts too slowly to stay", "reacts too slowly to stay", "reacts too slowly to stay"], "rev-vdW-DF2": ["reacts too slowly to stay", "reacts too slowly to stay", "reacts too slowly to stay"], "optB88-vdW": ["reacts too slowly to stay", "reacts too slowly to stay", "reacts too slowly to stay"], "HSE06-D3(BJ)": ["reacts too slowly to stay", "reacts too slowly to stay", "reacts too slowly to stay"], "ωB97M-V": ["reacts too slowly to stay", "reacts too slowly to stay", "reacts too slowly to stay"]}}, "log10_of_the_precursor's_uptake_on_TiN(100)_over_that_on_SiO₂": {"without the inhibitor": {"r²SCAN+rVV10": [0.0, 0.0, 0.0], "rev-vdW-DF2": [0.0, 0.0, "-3.3 to 0.0"], "optB88-vdW": [0.0, 0.0, "-2.6 to 0.0"], "spread": [0.0, 0.0, 3.3]}}, "at_250_C": {"the inhibitor": "By r²SCAN+rVV10, on TiN(100) the inhibitor stays, and on SiO₂ it reacts too slowly to stay. On TiN(100) the layer's form lasts only if the H that it loses is carried off. On TiN(100) the layer may decompose far sooner than calculated, by a scission that wasn't searched.", "without the inhibitor": "By r²SCAN+rVV10, on TiN(100) the precursor binds by 2.6 eV and stays, and is assumed to be taken up at every collision, which is an upper limit, as any barrier on its way in is left out. On SiO₂ the precursor is taken up by reacting (O–H* + AlHMe₂ → O–AlHMe* + CH₄), at about 10^4 s⁻¹. Its calculated uptake is within tenfold on the two by all 3 methods. It's over 1 s⁻¹ on both by all 3 methods."}}, "run_times": {"about": "Measured hours of all the calculations that this pair draws on, most of which other records share. A card is a GPU.", "programs": ["dft", "dft", "PET-MAD-S 1.6.0", "simple-dftd3 1.7"], "r²SCAN+rVV10": {"core_hours": 2089.42}, "rev-vdW-DF2": {"core_hours": 200.15}, "optB88-vdW": {"core_hours": 224.33}, "HSE06-D3(BJ)": {"core_hours": 20.64, "card_hours": 0.09}, "ωB97M-V": {"core_hours": 42.21, "card_hours": 0.16}, "searches, and other runs": {"core_hours": 1076.29, "card_hours": 0.27}}}